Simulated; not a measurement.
{"formula": "HfZrPt2Cu2In2", "space_group": "P-4m2", "property": "plasma frequency and Fermi velocity", "method": {"name": "r²SCAN", "program": "The DFT code and BoltzTraP2 26.3.1", "known_error": "In our tests on 28 metals, its plasma frequencies missed the measured ones by 13% in the median and were mostly too high, most of all in the magnets Fe and FeSn, at 1.7 and 2.6 times the measured."}, "notes": ["BoltzTraP2 interpolated the bands from 144 irreducible k-points. The sums over the Fermi surface are at 300 K, without spin–orbit coupling. The plasma frequency is Drude's, unscreened. All electrons are taken to have one mean free path λ, which isn't calculated. Correlations that make electrons heavier are left out."], "structure": {"cell": {"a": 4.588, "c": 6.498}, "sites": [["Hf", "1a", 0, 0, 0], ["Zr", "1c", 0.5, 0.5, 0.5], ["Pt", "2g", 0, 0.5, 0.2461], ["Cu", "2g", 0, 0.5, 0.7559], ["In", "1b", 0.5, 0.5, 0], ["In", "1d", 0, 0, 0.5]], "relaxed_in": "r²SCAN", "starting_structure": "a calculated one from the Open Quantum Materials Database"}, "values": {"plasma_frequency_eV": 3.36, "rms_fermi_velocity_1e5_m_per_s": 4.69, "resistivity_times_mean_free_path_1e-16_ohm_m2": 21.5, "lowest_plasma_frequency_eV": 3.25, "highest_plasma_frequency_eV": 3.41, "resistivity_times_mean_free_path_along_best_axis_1e-16_ohm_m2": 20.9, "resistivity_times_mean_free_path_along_worst_axis_1e-16_ohm_m2": 23.0}, "ground_state": {"method": "r²SCAN", "program": "dft", "energy_above_hull_meV_per_atom": 37, "magnetic_order": "none"}, "notes_on_the_results": {"notes": ["The plasma frequency is 3.41 eV in the ab plane and 3.25 along c, with a root mean square of 3.36. On their own k-mesh, these sums have 0.34 states per eV and atom at the Fermi level.", "The resistivity times λ is 20.9 × 10⁻¹⁶ Ω m² in the ab plane and 23.0 along c, with a harmonic mean of 21.5."]}, "run_times": {"this_property": ["r²SCAN single point with band energies, 2 runs (8 atoms, 360 k-points): 25 s (bands at 60 k-points) and 37 s (bands at 144 k-points) on 4 vCPUs (AMD EPYC).", "r²SCAN single point with band energies (8 atoms, 360 k-points, bands at 320 k-points): 21 s on 16 vCPUs (AMD EPYC).", "BoltzTraP2, band interpolation and Boltzmann transport, 2 runs (8 atoms, 6 bands): 6 s (60 irreducible k-points) and 7 s (144 irreducible k-points) on 4 vCPUs (AMD EPYC).", "Together these used 11 vCPU-minutes."]}}